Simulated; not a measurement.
{"step": "CH3CH2OH* + O* → CH3CH2O* + OH*", "face": "W(110)", "about": "Part of a network of reactions for the thermal atomic layer deposition of W on itself. The slab was cut from the crystal at rev-vdW-DF2's lattice (a = 3.172 Å), and is 6.7 Å thick, with its lowest 50% of atoms held. In rev-vdW-DF2's tests of this slab with Cl, CO and an adatom, a finer k-mesh than the energies' moved an energy of adsorption by up to 0.04 eV (2.1%), a wider cell (where the site was the same) by 0.010 eV (0.5%), and more held layers by 0.02 eV (0.8%), where the percentages are of those energies' mean size.", "method": "Plane-wave PAW DFT in our DFT code. rev-vdW-DF2 made the structures and vibrations, from starts that learned potentials proposed, and r²SCAN+rVV10, optB88-vdW and RPBE are single points on those structures. optB88-vdW is close kin to rev-vdW-DF2, so their agreement shows little, and RPBE has no dispersion, so it binds large fragments too weakly. A star marks what is adsorbed. Each fragment is alone in its cell on a clean face, where a film that grows is crowded and rough. Energies are electronic, with no zero-point energy unless they say so. The slab is W64, with its lowest 32 atoms held, in a cell of 1.14 nm² by 25 Å, with a dipole correction. Its k-mesh is 3×3 for structures and 3×3 for energies, which are extrapolated from a Gaussian smearing of 0.2 eV. Each energy had a search for lower electronic states. rev-vdW-DF2's also tested for a magnet, and the other methods have spin only where it found one. Wavenumbers are with the slab held still, so by the reduced mass the stretch of a bond to one of its atoms is too low, by up to about half where that atom is much the lighter. Reactants and products are each at their lowest found, and apart, from runs that aren't among those timed here. Atoms count as bonded within 1.22 times the sum of their covalent radii plus 0.1 Å, and hollows of different stacking aren't told apart.", "search": "The learned potential PET-MAD began 18 scans and 40 guesses with the bonds half made, and refined the lowest, which it also tried at 24 other places. Another learned potential climbed from 32 copies of the lowest tops. DFT tried 4 of the lowest paths, and a lower one may exist. Moves between sites and conformers are taken to be faster than the step. One calculator jumped between all these structures, which is the likely cause of any warning on its trajectory's energy.", "known_errors": ["Against 15 barriers of small molecules on Ru, Rh, Ir and NiAl, derived from measurements (three are those of functionals that match molecular beams, one of them RPBE), the mean absolute error was 0.41 eV (46% of the mean size) in rev-vdW-DF2, 0.50 (55%) in r²SCAN+rVV10, 0.35 (39%) in optB88-vdW and 0.16 (18%) in RPBE. On average rev-vdW-DF2 put the 7 from the gas 0.56 eV (77%) too low, the 5 splittings on the surface 0.29 eV (31%) too low and the 3 recombinations 0.28 eV (22%) too high. In rev-vdW-DF2, 29 differences between them of over 0.2 eV (0.87 on average) were 58% off, and 86% had the right sign. So rev-vdW-DF2 missed our pass mark (0.2 eV and 25%, with differences under 50% off and 85% right in sign). RPBE met it. Trends between faces are barely tested. No measured case had a halogen, a precursor or a large ligand, or was on Mo or a silicide.", "A random 162 steps were searched again on PET-MAD alone, about three times as hard and from another seed. In rev-vdW-DF2 its top was over 0.1 eV lower (about 14% of a typical barrier) in 24, and that much higher in 11. Only 10 of the lower ones were converged saddles that lead to the products, and those were at most 0.5 eV lower.", "As a test of the program alone, VASP made r²SCAN+rVV10 single points on the same structures for 1099 steps of smaller fragments without spin. Its barriers differed from our DFT code's by a mean 0.004 eV (0.6% of their mean size), and by at most 0.03."], "outcome": "The top is a saddle that was converged on DFT's forces, with a negative curvature along its mode. DFT relaxations from its two sides gave the structures before and after it. Those could stop at 0.05 eV/Å, so either may be a shelf and no true minimum.", "top_above_the_reactants_eV": {"rev-vdW-DF2": 0.27, "r²SCAN+rVV10": 0.25, "optB88-vdW": 0.29, "RPBE": 0.47, "range": "0.22 eV, 69% of their mean size (0.04 eV without RPBE)"}, "reaction_energy_eV": {"rev-vdW-DF2": -0.24, "r²SCAN+rVV10": -0.31, "optB88-vdW": -0.23, "RPBE": 0.04, "range": "0.35 eV, 171% of their mean size (0.08 eV without RPBE)", "signs": "differ, but only by RPBE's"}, "rates": {"about": "By transition-state theory, at kT/h over the highest in free energy of the top and the two sides, with no tunnelling, diffusion or count of equivalent paths. Where two fragments meet, a constant is per site, and is to be multiplied by both coverages. The adsorbate's atoms vibrate harmonically on a rigid slab, with imaginary modes and those under 50 cm⁻¹ raised to that, which understates the entropy of what is loosely bound.", "°C": [200, 300, 400], "forward": {"rev-vdW-DF2_zero_point_change_to_the_top_eV": -0.11, "rev-vdW-DF2_prefactor_over_the_top_at_300_°C_per_s": "1.5e+12", "log10_rate_constant_per_s": {"rev-vdW-DF2": [10.5, 10.8, 11.0], "r²SCAN+rVV10": [10.7, 10.9, 11.1], "optB88-vdW": [10.3, 10.6, 10.8], "RPBE": [8.3, 9.0, 9.5], "range": [2.4, 1.9, 1.6], "range_without_RPBE": [0.4, 0.3, 0.3]}}, "backward": {"rev-vdW-DF2_zero_point_change_to_the_top_eV": -0.11, "rev-vdW-DF2_prefactor_over_the_top_at_300_°C_per_s": "6.5e+12", "log10_rate_constant_per_s": {"rev-vdW-DF2": [8.5, 9.3, 9.8], "r²SCAN+rVV10": [7.9, 8.8, 9.4], "optB88-vdW": [8.3, 9.1, 9.7], "RPBE": [9.3, 10.0, 10.4], "range": [1.4, 1.2, 1.0], "range_without_RPBE": [0.6, 0.5, 0.4]}}}, "in_rev-vdW-DF2": {"apart": {"CH3CH2OH*": "O to 1 W", "O*": "O to 3 W", "CH3CH2O*": "O to 3 W", "OH*": "O to 3 W"}, "along_the_path": {"before": {"eV_against_the_top_on_the_structures_mesh": -0.39, "parting_O8–H9_Å": 0.99, "forming_H9–O10_Å": 1.91, "bonded": "O to 1 W; O to 3 W"}, "top": {"eV_against_the_top_on_the_structures_mesh": 0.0, "parting_O8–H9_Å": 1.22, "forming_H9–O10_Å": 1.2, "bonded": "O to 2 W; O to 3 W"}, "after": {"eV_against_the_top_on_the_structures_mesh": -0.31, "parting_O8–H9_Å": 1.79, "forming_H9–O10_Å": 0.99, "bonded": "O to 2 W (×2)"}}, "at_the_top": {"bonds_to_the_slab_Å": {"O8–W(s)": [2.22, 2.32], "O10–W(s)": [2.08, 2.08, 2.44]}, "own_bonds_Å": {"C1–C5": 1.51, "C5–O8": 1.46, "O8–H9": 1.22, "H9–O10": 1.2}, "bader_charge_e": -1.19, "bader_charges_e": {"C1": 0.02, "C5": 0.43, "O8": -1.15, "O10": -1.19}, "work_function_eV": {"clean": 5.02, "with_it": 4.29}, "d_band_centre_of_the_bonded_atoms_when_clean_eV": 0.0, "largest_move_of_a_slab_atom_Å": 0.13, "wavenumbers_cm-1": "791i 54 69 103 163 191 257 289 315 431 499 640 783 868 1001 1078 1128 1203 1245 1330 1363 1430 1436 1453 1545 2891 2938 2971 3009 3019", "structure_Å": "C1 0.00 0.00 3.87; H2 0.90 0.25 3.29; H3 -0.04 0.66 4.75; H4 0.08 -1.04 4.23; C5 -1.24 0.20 3.04; H6 -1.34 1.24 2.67; H7 -2.17 -0.06 3.58; O8 -1.20 -0.66 1.86; H9 -0.70 -1.76 1.95; O10 -0.19 -2.69 1.38; W(s) -2.54 -0.66 0.08; W(s) 0.27 -0.69 0.07; W(s) -1.61 -3.37 0.02; W(s) 1.23 -3.37 0.03"}}, "notes_on_the_results": {"doubts": ["The minimum just before the top, with the reactants side by side, lies 0.11 eV below them apart, so the barrier from there is that much higher."]}, "run_times": ["a search for a fragment's poses with the learned potential PET-MAD (73 atoms): 358 s on 16 vCPUs (Intel Xeon).", "a search for a step's saddles with the learned potential PET-MAD (74 atoms): 666 s on 16 vCPUs (AMD EPYC).", "rev-vdW-DF2 search for a saddle and its ends in our DFT code, with the learned potential PET-MAD choosing the steps, 2 runs (74 atoms): 1,698 to 2,385 s each on 16 vCPUs (AMD EPYC, Intel Xeon).", "rev-vdW-DF2 relaxation of a slab in our DFT code (64 atoms): 78 s on 16 vCPUs (Intel Xeon).", "rev-vdW-DF2 single point on a slab in our DFT code, with a search for lower electronic states, 3 runs (64 to 74 atoms): 122 to 471 s each on 16 vCPUs (AMD EPYC, Intel Xeon).", "r²SCAN+rVV10 single point on a slab in our DFT code, with a search for lower electronic states, 2 runs (64 to 74 atoms): 151 to 344 s each on 16 vCPUs (AMD EPYC, Intel Xeon).", "optB88-vdW single point on a slab in our DFT code, with a search for lower electronic states, 2 runs (64 to 74 atoms): 45 to 207 s each on 16 vCPUs (AMD EPYC, Intel Xeon).", "RPBE single point on a slab in our DFT code, with a search for lower electronic states, 2 runs (64 to 74 atoms): 29 to 195 s each on 16 vCPUs (AMD EPYC, Intel Xeon).", "searches for saddles and their ends with a learned potential, and not DFT (74 atoms): 19 s on one shared H100.", "rev-vdW-DF2 force constants of an adsorbate by finite differences in our DFT code, 2 runs (74 atoms): 914 to 1,260 s each on 16 vCPUs (AMD EPYC)."]}